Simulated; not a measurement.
{"formula": "Y3Ga2Sn2", "space_group": "Immm", "property": "orbital make-up of the electronic states", "method": {"name": "r²SCAN, with Löwdin's projections of the states", "program": "our DFT code", "known_error": "In our tests on 61 crystals, our DFT code and VASP agreed within 0.05 eV on a centre and 1 point on a share nine times in ten, but another choice of orbitals often changes a share by 10 to 60% of itself, and typically moves a centre by 0.1 eV, or by 0.3 for an early metal's d and 0.7 for a metal's p."}, "notes": ["Our DFT code projects the states on free atoms' orbitals, made orthogonal by Löwdin's method, and our own script averages over energy, so counts and shares are approximate.", "A shell's centre is the mean energy of the middle 80% of its filled states, over all its element's atoms, and its marks are the means around their 10% and 90% points. Its count includes its share of the bonds, so a formally empty shell has one too.", "Energies are from the Fermi level, and states are counted down to −17 eV. A shell may have gaps between its marks, so its centre is a mean and needn't be a level. Weight in a distant band can pull a mark far out, and the centre too.", "Densities of states are of both spins, and are converged to about 5%, except beside narrow peaks and in dips. Those at the Fermi level are averaged over about 0.1 eV, so beside a steep edge they take in its tail.", "The rest of the states lies in shells that aren't named, such as most elements' outer s, or in no orbital, as between the atoms. Most metals' empty p shells aren't projected on, so their neighbours' counts and shares take in part of that weight.", "The d shell of Y is wide enough to take in part of the neighbours' states, so its weight in the filled states and at the Fermi level can be too high.", "These states are calculated without spin–orbit coupling, which would split Sn 5p."], "values": {"filled_shells": {"Y 4d": {"electrons_per_atom": 2.1, "centre_eV": -1.82, "lower_mark_eV": -6.3, "upper_mark_eV": -0.2}, "Ga 4s": {"electrons_per_atom": 1.0, "centre_eV": -7.24, "lower_mark_eV": -9.7, "upper_mark_eV": -3.4}, "Ga 4p": {"electrons_per_atom": 2.4, "centre_eV": -3.11, "lower_mark_eV": -7.8, "upper_mark_eV": -0.8}, "Sn 5s": {"electrons_per_atom": 1.2, "centre_eV": -7.88, "lower_mark_eV": -9.6, "upper_mark_eV": -4.4}, "Sn 5p": {"electrons_per_atom": 2.9, "centre_eV": -2.65, "lower_mark_eV": -5.6, "upper_mark_eV": -1.3}}, "states_at_the_fermi_level_per_eV_per_atom": 0.57, "mean_states_per_eV_per_atom_in_ranges_from_the_fermi_level": {"−1.5 to 0 eV": 0.5, "−0.3 to 0 eV": 0.68, "0 to 0.3 eV": 0.47, "0 to 1.5 eV": 0.38}, "shares_at_the_fermi_level_percent": {"Y 4d": 74, "Ga 4p": 12, "Sn 5p": 8, "Ga 4s": 1, "Sn 5s": 1, "the rest": 5}, "states_at_the_fermi_level_per_eV_per_atom_of_its_element": {"Y 4d": 0.98, "Ga 4s": 0.026, "Ga 4p": 0.23, "Sn 5s": 0.011, "Sn 5p": 0.16}}, "structure": {"cell": {"a": 4.223, "b": 4.383, "c": 18.776}, "sites": [["Y", "2a", 0, 0, 0], ["Y", "4j", 0.5, 0, 0.1827], ["Ga", "4i", 0, 0, 0.4366], ["Sn", "4j", 0.5, 0, 0.35]], "relaxed_in": "r²SCAN", "starting_structure": "a calculated one from the Alexandria database"}, "ground_state": {"method": "r²SCAN", "program": "our DFT code", "energy_above_hull_meV_per_atom": 55, "magnetic_order": "none"}, "notes_on_the_results": {"notes": ["Within 1.5 eV of the Fermi level the density of states, per eV and atom and averaged over about 0.1 eV, is highest (0.85) at the lower end of that range. Within 1.5 eV of the Fermi level it is lowest (0.27) at −0.80 eV."]}, "run_times": {"this_property": ["Our DFT code, r²SCAN single point with density of states (7 atoms, 9×9×9 k-mesh, 16×16×16 k-mesh for the density of states): 37 s on 16 vCPUs (AMD EPYC)."]}}